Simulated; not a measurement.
{"formula": "MgGe2O5", "space_group": "P-1", "property": "surface energy and band edges", "of": {"face": "(0 0 1)", "termination": "half a plane of Ge, with O at 0.48 Å beneath it as cut"}, "method": {"name": "r²SCAN on a slab, with HSE06 for the band edges that are marked so", "program": "dft", "known_error": "In our tests on ten faces, ionisation energies were on average 0.4 eV off in HSE06 and 0.8 in r²SCAN, and up to 1.1 and 1.7 too low (MgO), and seven faces' affinities 0.3 and 0.4 eV off on average, and up to 0.9 and 1.2; the surface energy is untested."}, "notes": ["The band edges are the crystal's own, and leave out the face's states in the gap.", "The cut leaves half of one plane on each side, and a face that ends in a whole plane can have very different values.", "The cut breaks 11.6 Ge–O (1.85 to 1.96 Å) and 7.7 Mg–O (2.19 Å) bonds per nm², for the two new faces together.", "The slab is bare and stoichiometric. A learned potential (PET-OMat) chose its cut and starting positions, from which r²SCAN relaxed it, with its middle held. A reconstruction may have been missed.", "The remaining notes are on the crystal's structure and ground state.", "The gap in r²SCAN is typically 20 to 30% too narrow, by our tests."], "caution": "Some of these results are doubtful; see the notes after them.", "values": {"surface_energy_J_per_m2": 1.47, "ionisation_energy_eV": 7.51, "electron_affinity_eV": 4.02, "ionisation_energy_hse06_eV": 8.4, "electron_affinity_hse06_eV": 3.74, "gap_at_face_eV": 2.87, "filled_surface_states_above_valence_top_eV": 0.51, "empty_surface_states_below_conduction_bottom_eV": 0.12, "tensile_surface_stress_averaged_over_directions_N_per_m": -1.8, "outer_atoms_move_out_from_slab_middle_A": {"Ge": -1.28}}, "structure": {"cell": {"a": 5.081, "b": 5.491, "c": 6.727, "alpha": 105.87, "beta": 97.64, "gamma": 111.55}, "sites": [["Mg", "2i", 0.3628, 0.7321, 0.2604], ["Ge", "1a", 0, 0, 0], ["Ge", "1b", 0, 0, 0.5], ["Ge", "2i", 0.3083, 0.678, 0.7593], ["O", "2i", 0.0087, 0.356, 0.1507], ["O", "2i", 0.1215, 0.9542, 0.2504], ["O", "2i", 0.2847, 0.8559, 0.5776], ["O", "2i", 0.3122, 0.359, 0.6218], ["O", "2i", 0.408, 0.1965, 0.0045]], "relaxed_in": "r²SCAN", "starting_structure": "a guess, made by putting other elements into another crystal's structure, and relaxing or resizing it with learned potentials", "slab": {"atoms": 96, "thickness_A": 18.7, "surface_cell": {"a": 5.96, "b": 8.74, "gamma": 85.2}}}, "ground_state": {"method": "r²SCAN", "program": "dft", "energy_above_hull_meV_per_atom": 33, "magnetic_order": "none"}, "notes_on_the_results": {"notes": ["Relaxing forms new Ge–O bonds of 1.88 Å in place of severed ones.", "It moves Mg atoms by up to 1.7 Å, so the values are of a face that has rearranged, and may no longer end as it was cut.", "The surface stress isn't converged with thickness: a thinner slab gives -1.4 N/m.", "Another cut of this face gives 1.41 J/m².", "The remaining notes are on the crystal's structure and ground state.", "Learned potentials relaxed some other structures of this formula and put them higher, and DFT didn't calculate them, so one may still be lower."]}, "run_times": {"this_property": ["The learned potential PET-OMat, first guess at the structure, which DFT may not use (16 atoms): 17 s on 4 vCPUs (Intel Xeon).", "The learned potential PET-OMat, screening and relaxations of candidate slabs, 3 runs (at most 128 atoms): from 87 s (1 face) to 12 min (19 faces) on 16 vCPUs, summing to 15 min.", "r²SCAN relaxation in a fixed cell, 8 runs (cell with vacuum): from 17 s (64 atoms, 6 k-points, 6 steps) to 55 s (96 atoms, 6 k-points, 8 steps) on 16 vCPUs (AMD EPYC), summing to 4.6 min.", "r²SCAN single point, 14 runs: from 9 s (32 atoms, 48 k-points) to 42 s (96 atoms, 12 k-points, cell with vacuum) on 16 vCPUs (AMD EPYC), summing to 5.0 min.", "r²SCAN single point, 2 runs (16 atoms): 12 s (81 k-points) and 13 s (72 k-points) on 4 vCPUs (AMD EPYC).", "r²SCAN single point with band energies, 4 runs (cell with vacuum): from 64 s (80 atoms, 12 k-points, bands at 29 k-points) to 1.7 min (96 atoms, 12 k-points, bands at 29 k-points) on 16 vCPUs (AMD EPYC), summing to 5.0 min.", "r²SCAN single point with band energies (16 atoms, 48 k-points, bands at 1 k-point): 9 s on 4 vCPUs (AMD EPYC).", "HSE06 single point with band energies (16 atoms, 48 k-points, bands at 1 k-point): 14 s on 16 vCPUs (AMD EPYC).", "HSE06 single point, 4 runs (cell with vacuum): from 32 s (48 atoms, 6 k-points) to 85 s (64 atoms, 6 k-points) on 16 vCPUs (AMD EPYC), summing to 4.2 min.", "Together these used 9.2 vCPU-hours.", "These runs were for 4 cuts of its faces together."]}}